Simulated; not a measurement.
{"formula": "Ti4InC2Te", "space_group": "P-6m2", "property": "orbital make-up of the electronic states", "method": {"name": "r²SCAN, with Löwdin's projections of the states", "program": "our DFT code", "known_error": "In our tests on 61 crystals, our DFT code and VASP agreed within 0.05 eV on a centre and 1 point on a share nine times in ten, but another choice of orbitals often changes a share by 10 to 60% of itself, and typically moves a centre by 0.1 eV, or by 0.3 for an early metal's d and 0.7 for a metal's p."}, "notes": ["Our DFT code projects the states on free atoms' orbitals, made orthogonal by Löwdin's method, and our own script averages over energy, so counts and shares are approximate.", "A shell's centre is the mean energy of the middle 80% of its filled states, over all its element's atoms, and its marks are the means around their 10% and 90% points. Its count includes its share of the bonds, so a formally empty shell has one too.", "Energies are from the Fermi level, and states are counted down to −17 eV. A shell may have gaps between its marks, so its centre is a mean and needn't be a level. Weight in a distant band can pull a mark far out, and the centre too.", "Densities of states are of both spins, and are converged to about 5%, except beside narrow peaks and in dips. Those at the Fermi level are averaged over about 0.1 eV, so beside a steep edge they take in its tail.", "The rest of the states lies in shells that aren't named, such as most elements' outer s, or in no orbital, as between the atoms. Most metals' empty p shells aren't projected on, so their neighbours' counts and shares take in part of that weight.", "These states are calculated without spin–orbit coupling, which would split In 5p and Te 5p."], "values": {"filled_shells": {"Ti 3d": {"electrons_per_atom": 2.9, "centre_eV": -2.45, "lower_mark_eV": null, "upper_mark_eV": -0.5}, "In 5s": {"electrons_per_atom": 1.2, "centre_eV": -5.35, "lower_mark_eV": -8.2, "upper_mark_eV": -2.2}, "In 5p": {"electrons_per_atom": 2.3, "centre_eV": -2.61, "lower_mark_eV": null, "upper_mark_eV": -0.8}, "C 2p": {"electrons_per_atom": 3.4, "centre_eV": -3.51, "lower_mark_eV": -4.9, "upper_mark_eV": -2.7}, "Te 5s": {"electrons_per_atom": 1.7, "centre_eV": -12.83, "lower_mark_eV": -14.7, "upper_mark_eV": -8.5}, "Te 5p": {"electrons_per_atom": 4.4, "centre_eV": -4.61, "lower_mark_eV": null, "upper_mark_eV": -1.4}}, "states_at_the_fermi_level_per_eV_per_atom": 0.29, "mean_states_per_eV_per_atom_in_ranges_from_the_fermi_level": {"−1.5 to 0 eV": 0.56, "−0.3 to 0 eV": 0.34, "0 to 0.3 eV": 0.31, "0 to 1.5 eV": 0.64}, "shares_at_the_fermi_level_percent": {"Ti 3d": 86, "Te 5p": 4, "In 5p": 4, "C 2p": 2, "In 5s": 1, "the rest": 3}, "states_at_the_fermi_level_per_eV_per_atom_of_its_element": {"Ti 3d": 0.49, "In 5s": 0.023, "In 5p": 0.092, "C 2p": 0.021, "Te 5s": 0.002, "Te 5p": 0.1}}, "structure": {"cell": {"a": 3.241, "c": 13.284}, "sites": [["Ti", "2g", 0, 0, 0.3428], ["Ti", "2h", "1/3", "2/3", 0.1803], ["In", "1a", 0, 0, 0], ["C", "2i", "2/3", "1/3", 0.2604], ["Te", "1d", "1/3", "2/3", 0.5]], "relaxed_in": "r²SCAN", "starting_structure": "a calculated one from the Open Quantum Materials Database"}, "ground_state": {"method": "r²SCAN", "program": "our DFT code", "energy_above_hull_meV_per_atom": 89, "magnetic_order": "none"}, "notes_on_the_results": {"notes": ["Part of Ti 3d lies far down, among the s bands, which pull its lower mark down to −6.7 eV, so that isn't given as a value.", "Part of In 5p lies far down, among the s bands, which pull its lower mark down to −6.8 eV, so that isn't given as a value.", "Part of Te 5p lies far down, among the s bands, which pull its lower mark down to −7.5 eV, so that isn't given as a value.", "Within 1.5 eV of the Fermi level the density of states, per eV and atom and averaged over about 0.1 eV, is highest (0.93) at −1.25 eV. It stays above half of that from −1.48 to −0.53 eV. Within 1.5 eV of the Fermi level it is lowest (0.26) at +0.05 eV."]}, "run_times": {"this_property": ["Our DFT code, r²SCAN single point with density of states (8 atoms, 507 k-points, 2,645-point k-mesh for the density of states): 44 s on 4 vCPUs (AMD EPYC)."]}}